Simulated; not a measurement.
{"formula": "Pb4TiO6", "space_group": "Cc", "property": "infrared spectrum", "method": {"name": "r²SCAN, from the harmonic vibrations at Γ and the Born charges", "program": "dft", "known_error": "In our tests of r²SCAN on 200 measured infrared and Raman lines of 41 crystals, half of the frequencies were within 1.6% and nine in ten within 7%, soft ones worst, but no intensity was compared with a measurement."}, "notes": ["By symmetry, the optical modes are 31A′ + 32A″, seen in both Raman and infrared spectra.", "Only a few kinds of bond are examined in naming a mode's motion, so it may also stretch others.", "The lines are at their harmonic, transverse frequencies. Stability away from Γ wasn't calculated. Intensities are areas, averaged over directions and for a mole of the formula as it's written. A relative one has the largest as 100. Brackets give the direction of the field that is absorbed. Only the main shares of the kinetic energy are given.", "r²SCAN can greatly overstate the polar distortion of a salt of Pb or Bi, and the frequencies and the static permittivity may then be well off.", "The values leave out spin–orbit coupling.", "The remaining notes are on the crystal's structure and ground state.", "The gap in r²SCAN is typically 20 to 30% too narrow, by our tests.", "With spin–orbit coupling a gap in r²SCAN is usually too narrow, so it needn't be nearer the real one than the gap without."], "caution": "Some of these results are doubtful; see the notes after them.", "structure": {"cell": {"a": 10.352, "b": 6.682, "c": 12.624, "beta": 106.59}, "sites": [["Pb", "4a", 0, 0.1479, 0], ["Pb", "4a", 0.0874, 0.3213, 0.3083], ["Pb", "4a", 0.2332, 0.2401, 0.6434], ["Pb", "4a", 0.3548, 0.1633, 0.9696], ["Ti", "4a", 0.3621, 0.2651, 0.2277], ["O", "4a", 0.0042, 0.3694, 0.8143], ["O", "4a", 0.073, 0.2791, 0.4838], ["O", "4a", 0.2187, 0.1066, 0.1679], ["O", "4a", 0.3084, 0.4192, 0.329], ["O", "4a", 0.3952, 0.4001, 0.1093], ["O", "4a", 0.3936, 0.1208, 0.5697]], "relaxed_in": "r²SCAN", "starting_structure": "a calculated one from the Alexandria database"}, "values": {"infrared_active_lines": 63, "strongest_line_cm-1": 607, "its_intensity_km_per_mol": 1433, "total_intensity_km_per_mol": 10036, "highest_polar_longitudinal_frequency_cm-1": 767, "lines": [{"frequency_cm-1": 21, "symmetry": "A′ (⊥ b)", "relative_intensity": 0, "raman_active": true, "kinetic_energy": "Pb 92%"}, {"frequency_cm-1": 26, "symmetry": "A″ (∥ b)", "relative_intensity": 0, "raman_active": true, "kinetic_energy": "Pb 88%"}, {"frequency_cm-1": 39, "symmetry": "A′ (⊥ b)", "relative_intensity": 0, "raman_active": true, "kinetic_energy": "Pb 72%, O 25%"}, {"frequency_cm-1": 39, "symmetry": "A″ (∥ b)", "relative_intensity": 2, "raman_active": true, "kinetic_energy": "Pb 88%"}, {"frequency_cm-1": 42, "symmetry": "A″ (∥ b)", "relative_intensity": 0, "raman_active": true, "kinetic_energy": "Pb 86%"}, {"frequency_cm-1": 45, "symmetry": "A′ (⊥ b)", "relative_intensity": 0, "raman_active": true, "kinetic_energy": "Pb 84%"}, {"frequency_cm-1": 54, "symmetry": "A″ (∥ b)", "relative_intensity": 1, "raman_active": true, "kinetic_energy": "Pb 87%"}, {"frequency_cm-1": 54, "symmetry": "A′ (⊥ b)", "relative_intensity": 0, "raman_active": true, "kinetic_energy": "Pb 88%"}, {"frequency_cm-1": 56, "symmetry": "A″ (∥ b)", "relative_intensity": 0, "raman_active": true, "kinetic_energy": "Pb 90%"}, {"frequency_cm-1": 61, "symmetry": "A′ (⊥ b)", "relative_intensity": 0, "raman_active": true, "kinetic_energy": "Pb 86%"}, {"frequency_cm-1": 67, "symmetry": "A″ (∥ b)", "relative_intensity": 0, "raman_active": true, "kinetic_energy": "Pb 84%"}, {"frequency_cm-1": 67, "symmetry": "A′ (⊥ b)", "relative_intensity": 3, "raman_active": true, "kinetic_energy": "Pb 86%"}, {"frequency_cm-1": 71, "symmetry": "A″ (∥ b)", "relative_intensity": 0, "raman_active": true, "kinetic_energy": "Pb 91%"}, {"frequency_cm-1": 73, "symmetry": "A′ (⊥ b)", "relative_intensity": 3, "raman_active": true, "kinetic_energy": "Pb 84%"}, {"frequency_cm-1": 77, "symmetry": "A″ (∥ b)", "relative_intensity": 2, "raman_active": true, "kinetic_energy": "Pb 93%"}, {"frequency_cm-1": 85, "symmetry": "A′ (⊥ b)", "relative_intensity": 10, "raman_active": true, "kinetic_energy": "Pb 72%, O 22%"}, {"frequency_cm-1": 87, "symmetry": "A″ (∥ b)", "relative_intensity": 2, "raman_active": true, "kinetic_energy": "Pb 90%"}, {"frequency_cm-1": 92, "symmetry": "A′ (⊥ b)", "relative_intensity": 7, "raman_active": true, "kinetic_energy": "Pb 50%, O 42%"}, {"frequency_cm-1": 108, "symmetry": "A″ (∥ b)", "relative_intensity": 1, "raman_active": true, "kinetic_energy": "Pb 52%, O 44%"}, {"frequency_cm-1": 112, "symmetry": "A′ (⊥ b)", "relative_intensity": 0, "raman_active": true, "kinetic_energy": "Pb 60%, O 38%"}, {"frequency_cm-1": 115, "symmetry": "A″ (∥ b)", "relative_intensity": 0, "raman_active": true, "kinetic_energy": "Pb 72%, O 23%"}, {"frequency_cm-1": 115, "symmetry": "A′ (⊥ b)", "relative_intensity": 0, "raman_active": true, "kinetic_energy": "Pb 85%"}, {"frequency_cm-1": 121, "symmetry": "A″ (∥ b)", "relative_intensity": 2, "raman_active": true, "kinetic_energy": "O 63%, Pb 34%"}, {"frequency_cm-1": 128, "symmetry": "A′ (⊥ b)", "relative_intensity": 13, "raman_active": true, "kinetic_energy": "O 46%, Pb 40%"}, {"frequency_cm-1": 137, "symmetry": "A″ (∥ b)", "relative_intensity": 0, "raman_active": true, "kinetic_energy": "Pb 55%, O 34%"}, {"frequency_cm-1": 145, "symmetry": "A′ (⊥ b)", "relative_intensity": 0, "raman_active": true, "kinetic_energy": "O 50%, Pb 44%"}, {"frequency_cm-1": 149, "symmetry": "A″ (∥ b)", "relative_intensity": 2, "raman_active": true, "kinetic_energy": "O 61%, Ti 24%"}, {"frequency_cm-1": 164, "symmetry": "A′ (⊥ b)", "relative_intensity": 6, "raman_active": true, "kinetic_energy": "O 57%, Ti 27%, Pb 16%"}, {"frequency_cm-1": 167, "symmetry": "A″ (∥ b)", "relative_intensity": 0, "raman_active": true, "kinetic_energy": "O 64%, Ti 20%, Pb 16%"}, {"frequency_cm-1": 177, "symmetry": "A″ (∥ b)", "relative_intensity": 20, "raman_active": true, "kinetic_energy": "O 57%, Ti 22%, Pb 21%"}, {"frequency_cm-1": 180, "symmetry": "A′ (⊥ b)", "relative_intensity": 1, "raman_active": true, "kinetic_energy": "O 56%, Ti 28%, Pb 16%"}, {"frequency_cm-1": 204, "symmetry": "A″ (∥ b)", "relative_intensity": 6, "raman_active": true, "kinetic_energy": "O 83%"}, {"frequency_cm-1": 212, "symmetry": "A′ (⊥ b)", "relative_intensity": 4, "raman_active": true, "kinetic_energy": "O 89%"}, {"frequency_cm-1": 228, "symmetry": "A′ (⊥ b)", "relative_intensity": 15, "raman_active": true, "kinetic_energy": "O 82%"}, {"frequency_cm-1": 233, "symmetry": "A″ (∥ b)", "relative_intensity": 1, "raman_active": true, "kinetic_energy": "O 71%, Ti 20%"}, {"frequency_cm-1": 250, "symmetry": "A″ (∥ b)", "relative_intensity": 0, "raman_active": true, "kinetic_energy": "O 94%"}, {"frequency_cm-1": 253, "symmetry": "A′ (⊥ b)", "relative_intensity": 7, "raman_active": true, "kinetic_energy": "O 93%"}, {"frequency_cm-1": 270, "symmetry": "A′ (⊥ b)", "relative_intensity": 12, "raman_active": true, "kinetic_energy": "O 84%", "motion": "stretches Pb–O"}, {"frequency_cm-1": 275, "symmetry": "A″ (∥ b)", "relative_intensity": 2, "raman_active": true, "kinetic_energy": "O 81%", "motion": "stretches Pb–O"}, {"frequency_cm-1": 294, "symmetry": "A′ (⊥ b)", "relative_intensity": 15, "raman_active": true, "kinetic_energy": "O 94%", "motion": "bends TiO₄ groups"}, {"frequency_cm-1": 301, "symmetry": "A″ (∥ b)", "relative_intensity": 42, "raman_active": true, "kinetic_energy": "O 91%", "motion": "bends TiO₄ groups"}, {"frequency_cm-1": 313, "symmetry": "A″ (∥ b)", "relative_intensity": 4, "raman_active": true, "kinetic_energy": "O 86%", "motion": "bends TiO₄ groups"}, {"frequency_cm-1": 316, "symmetry": "A′ (⊥ b)", "relative_intensity": 2, "raman_active": true, "kinetic_energy": "O 84%", "motion": "bends TiO₄ groups"}, {"frequency_cm-1": 322, "symmetry": "A′ (⊥ b)", "relative_intensity": 0, "raman_active": true, "kinetic_energy": "O 93%", "motion": "bends TiO₄ groups"}, {"frequency_cm-1": 326, "symmetry": "A″ (∥ b)", "relative_intensity": 3, "raman_active": true, "kinetic_energy": "O 97%", "motion": "bends TiO₄ groups"}, {"frequency_cm-1": 346, "symmetry": "A′ (⊥ b)", "relative_intensity": 58, "raman_active": true, "kinetic_energy": "O 95%", "motion": "stretches Pb–O"}, {"frequency_cm-1": 353, "symmetry": "A″ (∥ b)", "relative_intensity": 6, "raman_active": true, "kinetic_energy": "O 91%", "motion": "stretches Pb–O"}, {"frequency_cm-1": 368, "symmetry": "A″ (∥ b)", "relative_intensity": 14, "raman_active": true, "kinetic_energy": "O 93%", "motion": "stretches Pb–O"}, {"frequency_cm-1": 372, "symmetry": "A′ (⊥ b)", "relative_intensity": 8, "raman_active": true, "kinetic_energy": "O 89%", "motion": "bends TiO₄ groups"}, {"frequency_cm-1": 415, "symmetry": "A″ (∥ b)", "relative_intensity": 4, "raman_active": true, "kinetic_energy": "O 95%", "motion": "stretches Pb–O"}, {"frequency_cm-1": 420, "symmetry": "A′ (⊥ b)", "relative_intensity": 9, "raman_active": true, "kinetic_energy": "O 93%", "motion": "stretches Pb–O"}, {"frequency_cm-1": 440, "symmetry": "A′ (⊥ b)", "relative_intensity": 45, "raman_active": true, "kinetic_energy": "O 95%", "motion": "stretches Pb–O"}, {"frequency_cm-1": 440, "symmetry": "A″ (∥ b)", "relative_intensity": 9, "raman_active": true, "kinetic_energy": "O 97%", "motion": "stretches Pb–O"}, {"frequency_cm-1": 462, "symmetry": "A′ (⊥ b)", "relative_intensity": 51, "raman_active": true, "kinetic_energy": "O 96%", "motion": "stretches Pb–O"}, {"frequency_cm-1": 500, "symmetry": "A″ (∥ b)", "relative_intensity": 2, "raman_active": true, "kinetic_energy": "O 93%", "motion": "stretches Pb–O"}, {"frequency_cm-1": 607, "symmetry": "A′ (⊥ b)", "relative_intensity": 100, "raman_active": true, "kinetic_energy": "O 61%, Ti 39%", "motion": "stretches Ti–O antisymmetrically"}, {"frequency_cm-1": 618, "symmetry": "A′ (⊥ b)", "relative_intensity": 13, "raman_active": true, "kinetic_energy": "O 65%, Ti 35%", "motion": "stretches Ti–O antisymmetrically"}, {"frequency_cm-1": 624, "symmetry": "A″ (∥ b)", "relative_intensity": 40, "raman_active": true, "kinetic_energy": "O 66%, Ti 34%", "motion": "stretches Ti–O antisymmetrically"}, {"frequency_cm-1": 629, "symmetry": "A″ (∥ b)", "relative_intensity": 28, "raman_active": true, "kinetic_energy": "O 64%, Ti 36%", "motion": "stretches Ti–O antisymmetrically"}, {"frequency_cm-1": 668, "symmetry": "A′ (⊥ b)", "relative_intensity": 92, "raman_active": true, "kinetic_energy": "O 64%, Ti 36%", "motion": "stretches Ti–O antisymmetrically"}, {"frequency_cm-1": 719, "symmetry": "A″ (∥ b)", "relative_intensity": 0, "raman_active": true, "kinetic_energy": "O 68%, Ti 32%", "motion": "stretches Ti–O antisymmetrically"}, {"frequency_cm-1": 744, "symmetry": "A′ (⊥ b)", "relative_intensity": 2, "raman_active": true, "kinetic_energy": "O 95%", "motion": "stretches Ti–O"}, {"frequency_cm-1": 747, "symmetry": "A″ (∥ b)", "relative_intensity": 24, "raman_active": true, "kinetic_energy": "O 93%", "motion": "stretches Ti–O"}]}, "ground_state": {"method": "r²SCAN", "program": "dft", "energy_above_hull_meV_per_atom": 101, "magnetic_order": "none"}, "notes_on_the_results": {"notes": ["The second strongest line, at 668 cm⁻¹, is 92% as strong as the strongest, so a small error could make them change places.", "The Born charges, as means over directions and each element's atoms, are 2.92 for Pb, 3.76 for Ti and −2.57 for O. A line's dipole needn't follow from the mean Born charges, since their principal values run from 2.06 to 3.94 for Pb, from 3.15 to 4.58 for Ti and from −4.30 to −0.98 for O."]}, "run_times": {"this_property": ["r²SCAN DFPT Γ-point phonons, permittivity and Born charges with their ground state (22 atoms, 42 k-points, further k-points of its own for the field's response): 2.2 min on 16 vCPUs (AMD EPYC)."]}}